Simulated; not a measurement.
{"material": "amorphous In₇₂Ga₁₈Zn₁₀ oxide", "nominal_atomic_percent": {"Ga": 7.35, "In": 29.39, "O": 59.18, "Zn": 4.08}, "how_its_cells_were_made": "The learned potential PET-MAD-S 1.6 cooled 6 melts of about 100 atoms (starting temperature 3200 to 3400 K) at 71 to 210 K/ps, with its pressure corrected to DFT's, to 45% of their starting temperature, and then to 300 K in a few ps. VASP, in r²SCAN+rVV10 without spin, then relaxed each glass's atoms and volume at 0 K. Springs kept the hot anions from pairing. So fast a quench leaves more disorder than a real glass has, and the composition may really crystallise or unmix.", "cell": "Number 1 of 6. One cell's values scatter about the glass's.", "atoms_in_the_cell": {"Ga": 7, "In": 29, "O": 58, "Zn": 4}, "structure": {"method": "A learned potential's quench, last relaxed in r²SCAN+rVV10 by our DFT code.", "cubic_cell_side_angstrom": 10.94, "positions_angstrom": {"Ga": [[6.98, 2.57, 8.14], [0.62, 7.58, 3.27], [9.06, 8.91, 2.15], [9.08, 8.34, 5.33], [4.07, 1.87, 8.11], [9.31, 2.3, 6.39], [4.74, 2.04, 4.81]], "In": [[8.15, 5.49, 1.79], [5.93, 0.0, 2.6], [3.31, 7.58, 9.4], [3.62, 10.35, 10.87], [6.1, 8.13, 8.04], [6.21, 2.52, 0.59], [2.52, 5.12, 4.35], [6.31, 7.93, 1.11], [0.24, 4.49, 1.44], [9.46, 3.52, 9.67], [6.45, 10.77, 6.08], [6.02, 5.2, 9.44], [7.95, 2.64, 3.54], [0.64, 2.16, 4.59], [2.86, 2.36, 1.99], [7.58, 5.26, 6.55], [1.14, 1.71, 10.19], [1.55, 3.76, 7.29], [8.55, 7.04, 10.08], [5.74, 5.07, 3.77], [6.45, 10.57, 9.69], [0.46, 8.88, 10.04], [9.35, 10.39, 8.11], [2.94, 10.27, 4.3], [1.43, 0.28, 7.34], [3.06, 7.28, 1.65], [5.84, 8.01, 4.64], [9.1, 0.63, 0.64], [1.07, 7.87, 6.51]], "O": [[2.16, 0.64, 0.85], [4.49, 9.39, 9.22], [9.99, 8.46, 3.65], [3.54, 6.1, 10.86], [0.41, 3.16, 8.87], [7.33, 9.87, 7.81], [4.33, 3.22, 0.76], [7.65, 1.46, 6.82], [4.66, 1.2, 6.44], [2.19, 8.7, 0.06], [8.69, 3.61, 7.68], [2.11, 9.67, 6.12], [8.33, 0.63, 9.71], [6.81, 6.03, 0.2], [6.4, 1.24, 4.3], [2.78, 0.85, 8.96], [7.27, 3.42, 9.95], [4.48, 8.77, 1.24], [5.76, 6.17, 5.67], [4.85, 9.65, 3.83], [10.23, 8.98, 6.59], [10.38, 0.92, 7.01], [5.42, 0.43, 0.55], [7.62, 1.45, 1.8], [1.56, 3.58, 3.24], [3.39, 3.58, 8.52], [1.09, 6.38, 1.96], [7.44, 9.65, 1.85], [9.64, 5.18, 10.91], [7.5, 6.41, 8.34], [9.6, 8.59, 9.33], [4.74, 6.5, 8.37], [1.95, 8.82, 2.95], [8.97, 6.52, 5.59], [7.42, 4.13, 4.85], [3.89, 6.25, 3.31], [6.77, 3.94, 2.22], [0.35, 10.8, 9.24], [4.29, 3.78, 4.63], [3.96, 1.18, 3.32], [5.66, 1.53, 9.0], [9.67, 4.56, 2.91], [6.69, 6.85, 2.96], [8.93, 7.38, 1.21], [10.26, 2.31, 0.35], [10.31, 9.97, 1.19], [6.88, 8.53, 10.12], [1.74, 3.46, 0.45], [1.32, 0.51, 3.61], [10.81, 3.78, 5.86], [9.51, 1.83, 4.55], [1.47, 7.67, 8.49], [7.58, 9.26, 4.91], [5.23, 8.99, 6.39], [2.02, 1.99, 6.21], [5.97, 4.08, 7.6], [0.86, 6.6, 4.81], [2.57, 5.36, 6.42]], "Zn": [[10.08, 5.2, 4.74], [4.44, 5.17, 6.85], [1.05, 10.41, 2.04], [3.26, 4.25, 10.41]]}}, "density": {"method": "The volume that VASP's r²SCAN+rVV10 gave after the learned potential's quench.", "known_error": "It was 4% from the measured density (root mean square) in 45 oxide glasses and dense films.", "g_per_cm3": 6.35}, "thermal_conductivity": {"method": "Calculated by the harmonic theory of Allen and Feldman, in r²SCAN+rVV10 without spin, by our plane-wave PAW DFT code. That relaxed the cell's atoms again at its volume, to 0.003 eV/Å, and found its force constants by perturbation theory, at 500 eV and Γ. They were interpolated to 4×4×4 wavevectors, with the long-ranged forces of the Born charges. A mode's diffusivity sums its couplings to the others by the heat flux, and we gave that sum's delta function a Gaussian's standard deviation of 1 meV, which is four spacings of the lower half of the modes. The modes have Bose–Einstein statistics, and the structure is frozen at every temperature. Anharmonicity, the long free paths of sound waves, any electrons' heat and a film's interfaces are left out.", "known_error": "It usually reads low, and it failed its check on films. For about 55 bulk oxide glasses at room temperature, it gave a median 0.8 of the measured value, and 0.65 to 1.1 for eight in ten. About a quarter of those were measured as diffusivities, which we multiplied by our own heat capacities. For 19 oxide and nitride films the median was 0.8 too, but that range was 0.5 to 1.6, and it predicted the changes between one laboratory's films no better than assuming none. In–Zn and In–Ga–Zn oxides read 0.45 to 0.75, and no oxide of Hf or Zr could be checked. Other temperatures are nearly unchecked, and the cold values can be much lower still, as Si₃N₄'s was at 100 K.", "at_300_k_w_per_m_k": 0.768, "along_x_y_and_z_at_300_k_w_per_m_k": [0.761, 0.745, 0.797], "by_temperature_w_per_m_k": {"100 K": 0.456, "150 K": 0.583, "200 K": 0.669, "250 K": 0.728, "300 K": 0.768, "400 K": 0.816, "500 K": 0.842, "600 K": 0.857}}, "dielectric_response": {"method": "Perturbation theory in r²SCAN+rVV10 by our DFT code, on a shifted 2×2×2 mesh, with the ions' part from the harmonic modes at Γ. One soft mode can dominate that part in a cell.", "known_error": "These weren't themselves checked against measurements. In 356 oxide cells both constants were a median 2% above those of a method in VASP, whose static constant erred by about 25% against measured oxides. That one was 1.6 to 1.8 times too high for five of nine films with much La or Zr, and only 0.4 to 0.6 of the four highest measured constants, those of Nb₂O₅, SrTa₂O₆, LaLuO₃ and a bismuth borate.", "electronic_dielectric_constant": 4.3, "static_dielectric_constant": 14.7, "mean_born_charges_e": {"Ga": 2.89, "In": 3.21, "O": -2.1, "Zn": 2.18}}, "notes_on_the_results": {"remarks": ["1 of the 6 melts showed Bragg peaks at first, and ended amorphous only when cooled again, faster."]}, "run_times": ["r²SCAN+rVV10 relaxation, perturbation theory with a field and Allen–Feldman sums in our DFT code (98 atoms): 723 s on 16 vCPUs (AMD EPYC)."]}